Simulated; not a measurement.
{"formula": "Si", "space_group": "Fd-3m", "property": "the elastic constants, and the bulk, shear and Young's moduli, in HSE06", "method": {"name": "small strains in HSE06, starting from the crystal as relaxed in HSE06", "program": "dft", "run_in": "HSE06", "as_run": ["The DFT code strained the relaxed crystal in HSE06. Its stresses are corrected for a coarse k-mesh by runs of r²SCAN."], "in_general": "The crystal is relaxed in HSE06, with D3 dispersion if its ground state is in HSE06+D3 or has layers, chains or molecules, and strained slightly along each independent direction, in its magnetic order. Each cell's atoms are relaxed on a coarse k-mesh, and r²SCAN's change of stress on a fine one corrects for that, except in magnetic, correlated or nearly gapless insulators. The moduli are Hill's means at 0 K. The DFT code relaxes the crystal and each strained cell's atoms, and gives the stresses. Our own scripts combine them and fit the constants."}, "notes": ["The DFT code strained the relaxed crystal in HSE06. Its stresses are corrected for a coarse k-mesh by runs of r²SCAN."], "values": {"bulk_modulus_in_HSE06_in_GPa": 98, "shear_modulus_in_HSE06_in_GPa": 69, "Young's_modulus_in_HSE06_in_GPa": 167}, "structure": {"origin_choice": 2, "cell": {"a": 5.441}, "sites": [["Si", "8a", 0.125, 0.125, 0.125]], "relaxed_in": "HSE06", "starting_structure": "a measured one from the Crystallography Open Database"}, "notes_on_the_results": {"notes": ["Elastic constants in GPa (atoms relaxed under strains of about 1%): C₁₁ = 169, C₁₂ = 62.4, C₄₄ = 81.5.", "A polycrystal, by Hill's mean: bulk modulus 97.8 GPa, shear modulus 68.6 GPa, Young's modulus 167 GPa, Poisson's ratio 0.22.", "Held at the hybrid's lattice and not its own, and with its atoms relaxed, r²SCAN gives a bulk modulus of 97.6 GPa and a shear modulus of 68.6 GPa."]}, "run_times": {"this_calculation": ["r²SCAN relaxation in a fixed cell for the elastic constants, 3 runs (2 atoms, 11×11×11 k-mesh): from 4 s (1 step) to 18 s (3 steps) on 4 vCPUs (Intel Xeon), summing to 39 s.", "HSE06 relaxation in a fixed cell for the elastic constants, 2 runs (2 atoms, 6×6×6 k-mesh, 1 step): 4 s each on 16 vCPUs (Intel Xeon).", "r²SCAN single point for the elastic constants, 4 runs (2 atoms): from 1 s (6×6×6 k-mesh) to 6 s (11×11×11 k-mesh) on 4 vCPUs (Intel Xeon), summing to 13 s.", "Together these used 5.6 vCPU-minutes."]}}